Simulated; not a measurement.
{"formula": "NbS2", "space_group": "P6_3/mmc", "property": "orbital make-up of the electronic states", "method": {"name": "r²SCAN+rVV10, with Löwdin's projections of the states", "program": "our DFT code", "known_error": "In our tests on 61 crystals, our DFT code and VASP agreed within 0.05 eV on a centre and 1 point on a share nine times in ten, but another choice of orbitals often changes a share by 10 to 60% of itself, and typically moves a centre by 0.1 eV, or by 0.3 for an early metal's d and 0.7 for a metal's p."}, "notes": ["Our DFT code projects the states on free atoms' orbitals, made orthogonal by Löwdin's method, and our own script averages over energy, so counts and shares are approximate.", "A shell's centre is the mean energy of the middle 80% of its filled states, over all its element's atoms, and its marks are the means around their 10% and 90% points. Its count includes its share of the bonds, so a formally empty shell has one too.", "Energies are from the Fermi level, and states are counted down to −17 eV. A shell may have gaps between its marks, so its centre is a mean and needn't be a level. Weight in a distant band can pull a mark far out, and the centre too.", "Densities of states are of both spins, and are converged to about 5%, except beside narrow peaks and in dips. Those at the Fermi level are averaged over about 0.1 eV, so beside a steep edge they take in its tail.", "The rest of the states lies in shells that aren't named, such as most elements' outer s, or in no orbital, as between the atoms. Most metals' empty p shells aren't projected on, so their neighbours' counts and shares take in part of that weight.", "The remaining notes are on the crystal's structure and ground state.", "A crystal with this formula and space group has been made, but this one began from another, predicted structure, and needn't have the same arrangement of atoms."], "values": {"filled_shells": {"Nb 4d": {"electrons_per_atom": 4.0, "centre_eV": null, "lower_mark_eV": null, "upper_mark_eV": -0.5}, "S 3p": {"electrons_per_atom": 4.4, "centre_eV": -3.72, "lower_mark_eV": -5.5, "upper_mark_eV": -1.8}}, "states_at_the_fermi_level_per_eV_per_atom": 0.63, "mean_states_per_eV_per_atom_in_ranges_from_the_fermi_level": {"−1.5 to 0 eV": 0.28, "−0.3 to 0 eV": 0.49, "0 to 0.3 eV": 0.66, "0 to 1.5 eV": 0.56}, "shares_at_the_fermi_level_percent": {"Nb 4d": 70, "S 3p": 26, "the rest": 4}, "states_at_the_fermi_level_per_eV_per_atom_of_its_element": {"Nb 4d": 1.33, "S 3p": 0.24}}, "structure": {"cell": {"a": 3.374, "c": 12.941}, "sites": [["Nb", "2a", 0, 0, 0], ["S", "4f", "1/3", "2/3", 0.118]], "relaxed_in": "r²SCAN+rVV10", "starting_structure": "a calculated one from the Alexandria database"}, "ground_state": {"method": "r²SCAN+rVV10", "program": "our DFT code", "energy_above_hull_meV_per_atom": 72, "magnetic_order": "none"}, "notes_on_the_results": {"notes": ["Part of Nb 4d lies far down, among the s bands, which pull its lower mark down to −9.8 eV, and can pull its centre too, which comes out at −3.91 eV, so neither is given as a value.", "Within 1.5 eV of the Fermi level the density of states, per eV and atom and averaged over about 0.1 eV, is highest (0.70) at the upper end of that range. Within 1.5 eV of the Fermi level it is lowest (0.099) at −1.20 eV.", "The remaining notes are on the crystal's structure and ground state.", "The crystal lies 72 meV per atom above another structure of this formula, one from the Materials Project in space group P6_3/mmc too but with its atoms arranged differently."]}, "run_times": {"this_property": ["Our DFT code, r²SCAN+rVV10 single point with density of states (6 atoms, 432 k-points, 2,420-point k-mesh for the density of states): 24 s on 4 vCPUs (Intel Xeon)."]}}